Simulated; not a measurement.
{"formula": "Mg5Pd6Sn", "space_group": "Cmmm", "property": "orbital make-up of the electronic states", "method": {"name": "r²SCAN, with Löwdin's projections of the states", "program": "our DFT code", "known_error": "In our tests on 61 crystals, our DFT code and VASP agreed within 0.05 eV on a centre and 1 point on a share nine times in ten, but another choice of orbitals often changes a share by 10 to 60% of itself, and typically moves a centre by 0.1 eV, or by 0.3 for an early metal's d and 0.7 for a metal's p."}, "notes": ["Our DFT code projects the states on free atoms' orbitals, made orthogonal by Löwdin's method, and our own script averages over energy, so counts and shares are approximate.", "A shell's centre is the mean energy of the middle 80% of its filled states, over all its element's atoms, and its marks are the means around their 10% and 90% points. Its count includes its share of the bonds, so a formally empty shell has one too.", "Energies are from the Fermi level, and states are counted down to −12 eV, or −17 for Sn 5s and Sn 5p. A shell may have gaps between its marks, so its centre is a mean and needn't be a level. Weight in a distant band can pull a mark far out, and the centre too.", "Densities of states are of both spins, and are converged to about 5%, except beside narrow peaks and in dips. Those at the Fermi level are averaged over about 0.1 eV, so beside a steep edge they take in its tail.", "These states are calculated without spin–orbit coupling, which would split Sn 5p."], "caution": "Some of these results are doubtful; see the notes after them.", "structure": {"cell": {"a": 4.547, "b": 13.636, "c": 6.218}, "sites": [["Mg", "2a", 0, 0, 0], ["Mg", "4i", 0, 0.3329, 0], ["Mg", "4j", 0, 0.3314, 0.5], ["Pd", "4l", 0, 0.5, 0.249], ["Pd", "8n", 0, 0.167, 0.2501], ["Sn", "2d", 0, 0, 0.5]], "relaxed_in": "r²SCAN", "starting_structure": "a calculated one from the Alexandria database"}, "values": {"filled_shells": {"Pd 4d": {"electrons_per_atom": 9.6, "centre_eV": -3.3, "lower_mark_eV": -4.6, "upper_mark_eV": -2.1}, "Sn 5s": {"electrons_per_atom": 1.4, "centre_eV": -8.26, "lower_mark_eV": -9.6, "upper_mark_eV": -2.2}, "Sn 5p": {"electrons_per_atom": 3.2, "centre_eV": -3.72, "lower_mark_eV": -6.1, "upper_mark_eV": -0.5}}, "states_at_the_fermi_level_per_eV_per_atom": 0.36, "mean_states_per_eV_per_atom_in_ranges_from_the_fermi_level": {"−1.5 to 0 eV": 0.29, "−0.3 to 0 eV": 0.37, "0 to 0.3 eV": 0.35, "0 to 1.5 eV": 0.29}, "shares_at_the_fermi_level_percent": {"Pd 4d": 30, "Sn 5p": 14, "Sn 5s": 2, "the rest": 54}, "states_at_the_fermi_level_per_eV_per_atom_of_its_element": {"Pd 4d": 0.21, "Sn 5s": 0.095, "Sn 5p": 0.61}}, "ground_state": {"method": "r²SCAN", "program": "our DFT code", "energy_above_hull_meV_per_atom": 3, "magnetic_order": "none"}, "notes_on_the_results": {"notes": ["Within 1.5 eV of the Fermi level the density of states, per eV and atom and averaged over about 0.1 eV, is highest (0.40) at −0.45 eV. Within 1.5 eV of the Fermi level it is lowest (0.19) at −1.00 eV.", "The rest of the states lies in shells that aren't named, such as most elements' outer s, or in no orbital, as between the atoms. At the Fermi level it is so large that the named shells are a poor description. Most metals' empty p shells aren't projected on, so their neighbours' counts and shares take in part of that weight.", "The remaining notes are on the crystal's structure and ground state.", "The crystal's relaxation began in space group P2/m with 12 atoms in the primitive cell, and ended within 0.03 Å of the higher symmetry of space group Cmmm."]}, "run_times": {"this_property": ["Our DFT code, r²SCAN single point with density of states (12 atoms, 240 k-points, 1,650-point k-mesh for the density of states): 43 s on 16 vCPUs (AMD EPYC)."]}}